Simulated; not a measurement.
{"formula": "La2O2S", "space_group": "P-3m1", "property": "relaxed structure and ground state", "method": {"name": "LAK", "program": "VASP 6.6.1", "in_general": "The crystal is relaxed with density functional theory in VASP, a plane-wave PAW code, using LAK, a meta-GGA functional, with spin. DFT starts from a learned potential's guess (PET-MAD or PET-OMat) where that lies near the starting structure, and from the starting structure too where the guess goes far. A few collinear magnetic orders are tried wherever a moment survives, and the relaxation keeps the starting symmetry unless such an order lowers it. All this is at 0 K, for perfectly ordered crystals, without zero-point energy, spin–orbit coupling, a Hubbard U or long-range dispersion forces. VASP gives the energies, forces and stresses, and our own optimiser moves the atoms and the cell, with the stress corrected for the finite cutoff."}, "values": {"volume_Å3_per_atom": 20.45, "density_g_per_cm3": 5.55, "formation_energy_eV_per_atom": -3.466, "band_gap_eV": 3.51, "least_direct_gap_eV": 3.72, "magnetic_order": "none"}, "structure": {"cell": {"a": 4.097, "c": 7.035}, "sites": [["La", "2d", "1/3", "2/3", 0.281], ["O", "2d", "1/3", "2/3", 0.6272], ["S", "1a", 0, 0, 0]], "relaxed_in": "LAK", "starting_structure": "a measured one from the Crystallography Open Database", "before_relaxation": {"space_group": "P-3m1", "cell": {"a": 4.049, "c": 6.939}, "sites": [["La", "2d", "1/3", "2/3", 0.2793], ["O", "2d", "1/3", "2/3", 0.6287], ["S", "1a", 0, 0, 0]]}}, "measured": ["Measured at an unlisted temperature: a = 4.049 Å and c = 6.939 Å (Morosin, Acta Crystallographica B 29, 2647, 1973; COD 2106402). The relaxed volume is 3.8% larger. In the measured cell, the relaxed fractional coordinates put every atom within 0.02 Å of its measured place."], "notes_on_the_results": {"notes": ["Relaxed La₂O₂S: space group P-3m1, 5 atoms in the primitive cell, 20.45 Å³ per atom, 5.55 g/cm³", "Neighbours: La has 4 O (1 at 2.44 and 3 at 2.45 Å) and 3 S at 3.08 Å. O has 4 La (1 at 2.44 and 3 at 2.45 Å). S has 6 La at 3.08 Å. The shortest La–La distance is 3.88 Å.", "Formation energy: −3.466 eV per atom, from double hcp La (space group P6_3/mmc, antiferromagnetic in LAK, unlike the real metal), O₂ molecules and orthorhombic S₈ (space group Fddd).", "Magnetism: no moments survive from a start with parallel spins.", "Band gap (LAK): 3.51 eV, indirect, from A to K. The least direct gap is 3.72 eV, at Γ."]}, "run_times": {"this_calculation": ["VASP, LAK single point, 2 runs (5 atoms): 51 s (75 k-points, spin-polarised, light settings) and 67 s (243 k-points) on 4 vCPUs (AMD EPYC).", "The learned potential PET-OMat, finite-difference Hessian to precondition DFT's relaxation (5 atoms): 10 s on 4 vCPUs (AMD EPYC).", "VASP, LAK relaxation (5 atoms, 75 k-points, 4 steps): 1.7 min on 4 vCPUs (AMD EPYC).", "VASP, LAK single point with band energies (5 atoms, 144 k-points, bands at 106 k-points): 3.4 min on 4 vCPUs (AMD EPYC).", "Together these used 29 vCPU-minutes."]}}